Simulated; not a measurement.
{"formula": "Na3Sn2Cl7", "space_group": "Cmc2_1", "property": "Bader charges", "method": {"name": "r²SCAN+rVV10, with Bader's analysis of the density", "program": "our DFT code", "known_error": "In our tests on over 100 crystals, our DFT code's and VASP's mean charges of an element differed by 0.01 e in the median, and by about 0.3 e at most, in perchlorates, where our DFT code's match a calculation with all the electrons."}, "notes": ["Sites are numbered by element in the order of the structure's list, and are given only where an element's atoms differ by 0.05 e or more.", "A Bader charge is not an oxidation state: in a salt it's usually smaller, and in an alloy it also counts how the atoms share the space.", "Our own script averages the atoms' charges, and gives any maximum of the density on a bond between two like atoms of a non-metal or metalloid to those atoms.", "The values leave out spin–orbit coupling.", "The remaining notes are on the crystal's structure and ground state.", "The gap of a halide in r²SCAN+rVV10 is typically 25 to 35% too narrow, by our tests."], "caution": "The crystal's structure or ground state is in some doubt; see the notes after the results.", "values": {"mean_charges_e": {"Na": 0.89, "Sn": 1.32, "Cl": -0.76}, "charges_of_unlike_sites_e": {"Cl1": -0.8, "Cl2": -0.75, "Cl3": -0.74, "Cl4": -0.77}, "mean_basin_volumes_Å3": {"Na": 10.0, "Sn": 23.3, "Cl": 33.1}}, "structure": {"cell": {"a": 23.43, "b": 6.978, "c": 7.549}, "sites": [["Na", "4a", 0, 0.2889, 0], ["Na", "8b", 0.2, 0.2637, 0.1293], ["Sn", "8b", 0.1005, 0.2178, 0.5438], ["Cl", "4a", 0, 0.0258, 0.7421], ["Cl", "8b", 0.0767, 0.4655, 0.2223], ["Cl", "8b", 0.1596, 0.0738, 0.8117], ["Cl", "8b", 0.2016, 0.3836, 0.4786]], "relaxed_in": "r²SCAN+rVV10", "starting_structure": "a calculated one from the Alexandria database"}, "ground_state": {"method": "r²SCAN+rVV10", "program": "our DFT code", "energy_above_hull_meV_per_atom": 43, "magnetic_order": "none"}, "notes_on_the_results": {"notes": ["The remaining notes are on the crystal's structure and ground state.", "The crystal's relaxation moved far from the starting structure."]}, "run_times": {"this_property": ["Our DFT code, r²SCAN+rVV10 single point with Bader charges (24 atoms, 72 k-points): 38 s on 16 vCPUs (Intel Xeon)."]}}